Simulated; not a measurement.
{"formula": "La3ScO", "space_group": "Pm-3m", "property": "orbital make-up of the electronic states", "method": {"name": "r²SCAN+rVV10, with Löwdin's projections of the states", "program": "our DFT code", "known_error": "In our tests on 61 crystals, our DFT code and VASP agreed within 0.05 eV on a centre and 1 point on a share nine times in ten, but another choice of orbitals often changes a share by 10 to 60% of itself, and typically moves a centre by 0.1 eV, or by 0.3 for an early metal's d and 0.7 for a metal's p."}, "notes": ["Our DFT code projects the states on free atoms' orbitals, made orthogonal by Löwdin's method, and our own script averages over energy, so counts and shares are approximate.", "A shell's centre is the mean energy of the middle 80% of its filled states, over all its element's atoms, and its marks are the means around their 10% and 90% points. Its count includes its share of the bonds, so a formally empty shell has one too.", "What a shell has below the lowest energy that is counted, as in the 2s bands of N, O and F, is left out, so its count can be short.", "Energies are from the Fermi level, and states are counted down to −12 eV. A shell may have gaps between its marks, so its centre is a mean and needn't be a level. Weight in a distant band can pull a mark far out, and the centre too.", "Densities of states are of both spins, and are converged to about 5%, except beside narrow peaks and in dips. Those at the Fermi level are averaged over about 0.1 eV, so beside a steep edge they take in its tail.", "The rest of the states lies in shells that aren't named, such as most elements' outer s, or in no orbital, as between the atoms. Most metals' empty p shells aren't projected on, so their neighbours' counts and shares take in part of that weight.", "The d shells of La and Sc are wide enough to take in part of the neighbours' states, so their weight in the filled states and at the Fermi level can be too high.", "The f shell of La is empty in the free atom, so its count is mixed in from other states, and its weight in the filled states and at the Fermi level depends much on the projection."], "values": {"filled_shells": {"La 5d": {"electrons_per_atom": 2.2, "centre_eV": -1.14, "lower_mark_eV": -4.3, "upper_mark_eV": -0.2}, "La 4f": {"electrons_per_atom": 0.1, "centre_eV": -1.85, "lower_mark_eV": -5.0, "upper_mark_eV": -0.2}, "Sc 3d": {"electrons_per_atom": 1.5, "centre_eV": -0.61, "lower_mark_eV": -1.3, "upper_mark_eV": -0.1}, "O 2p": {"electrons_per_atom": 4.7, "centre_eV": -4.91, "lower_mark_eV": -5.7, "upper_mark_eV": -4.2}}, "states_at_the_fermi_level_per_eV_per_atom": 0.81, "mean_states_per_eV_per_atom_in_ranges_from_the_fermi_level": {"−1.5 to 0 eV": 1.03, "−0.3 to 0 eV": 1.01, "0 to 0.3 eV": 0.72, "0 to 1.5 eV": 1.24}, "shares_at_the_fermi_level_percent": {"La 5d": 58, "Sc 3d": 26, "La 4f": 6, "O 2p": 1, "the rest": 9}, "states_at_the_fermi_level_per_eV_per_atom_of_its_element": {"La 5d": 0.79, "La 4f": 0.086, "Sc 3d": 1.04, "O 2p": 0.027}}, "structure": {"cell": {"a": 5.102}, "sites": [["La", "3c", 0, 0.5, 0.5], ["Sc", "1a", 0, 0, 0], ["O", "1b", 0.5, 0.5, 0.5]], "relaxed_in": "r²SCAN+rVV10", "starting_structure": "a calculated one from the Alexandria database"}, "ground_state": {"method": "r²SCAN+rVV10", "program": "our DFT code", "energy_above_hull_meV_per_atom": 55, "magnetic_order": "none"}, "notes_on_the_results": {"notes": ["Within 1.5 eV of the Fermi level the density of states, per eV and atom and averaged over about 0.1 eV, is highest (1.82) at +1.25 eV. Within 1.5 eV of the Fermi level it is lowest (0.41) at the lower end of that range."]}, "run_times": {"this_property": ["Our DFT code, r²SCAN+rVV10 single point with density of states (5 atoms, 7×7×7 k-mesh, 13×13×13 k-mesh for the density of states): 13 s on 4 vCPUs (AMD EPYC)."]}}